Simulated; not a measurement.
{"formula": "RhPt2Zn3", "space_group": "P4/mmm", "property": "orbital make-up of the electronic states", "method": {"name": "r²SCAN, with Löwdin's projections of the states", "program": "our DFT code", "known_error": "In our tests on 61 crystals, our DFT code and VASP agreed within 0.05 eV on a centre and 1 point on a share nine times in ten, but another choice of orbitals often changes a share by 10 to 60% of itself, and typically moves a centre by 0.1 eV, or by 0.3 for an early metal's d and 0.7 for a metal's p."}, "notes": ["Our DFT code projects the states on free atoms' orbitals, made orthogonal by Löwdin's method, and our own script averages over energy, so counts and shares are approximate.", "A shell's centre is the mean energy of the middle 80% of its filled states, over all its element's atoms, and its marks are the means around their 10% and 90% points. Its count includes its share of the bonds, so a formally empty shell has one too.", "In our tests against measurement (in arXiv:1505.05245 and arXiv:2007.11150), r²SCAN put the d states of Zn and Cd 1.6 to 3.2 eV too high.", "Energies are from the Fermi level, and states are counted down to −12 eV, or −17 for Zn 3d. A shell may have gaps between its marks, so its centre is a mean and needn't be a level. Weight in a distant band can pull a mark far out, and the centre too.", "Densities of states are of both spins, and are converged to about 5%, except beside narrow peaks and in dips. Those at the Fermi level are averaged over about 0.1 eV, so beside a steep edge they take in its tail.", "These states are calculated without spin–orbit coupling, which would split Pt 5d."], "caution": "Some of these results are doubtful; see the notes after them.", "structure": {"cell": {"a": 3.033, "c": 8.997}, "sites": [["Rh", "1a", 0, 0, 0], ["Pt", "2g", 0, 0, 0.3313], ["Zn", "1d", 0.5, 0.5, 0.5], ["Zn", "2h", 0.5, 0.5, 0.1584]], "relaxed_in": "r²SCAN", "starting_structure": "a calculated one from the Alexandria database"}, "values": {"filled_shells": {"Rh 4d": {"electrons_per_atom": 8.8, "centre_eV": -2.15, "lower_mark_eV": -5.0, "upper_mark_eV": -0.8}, "Pt 5d": {"electrons_per_atom": 9.3, "centre_eV": -3.53, "lower_mark_eV": -6.4, "upper_mark_eV": -1.7}, "Zn 3d": {"electrons_per_atom": 10.0, "centre_eV": -7.28, "lower_mark_eV": -7.8, "upper_mark_eV": -6.1}}, "states_at_the_fermi_level_per_eV_per_atom": 0.2, "mean_states_per_eV_per_atom_in_ranges_from_the_fermi_level": {"−1.5 to 0 eV": 0.64, "−0.3 to 0 eV": 0.2, "0 to 0.3 eV": 0.23, "0 to 1.5 eV": 0.3}, "shares_at_the_fermi_level_percent": {"Pt 5d": 30, "Rh 4d": 21, "Zn 3d": 2, "the rest": 47}, "states_at_the_fermi_level_per_eV_per_atom_of_its_element": {"Rh 4d": 0.26, "Pt 5d": 0.18, "Zn 3d": 0.008}}, "ground_state": {"method": "r²SCAN", "program": "our DFT code", "energy_above_hull_meV_per_atom": 22, "magnetic_order": "none"}, "notes_on_the_results": {"notes": ["Within 1.5 eV of the Fermi level the density of states, per eV and atom and averaged over about 0.1 eV, is highest (1.08) at −1.20 eV. Within 1.5 eV of the Fermi level it is lowest (0.19) at −0.10 eV.", "The rest of the states lies in shells that aren't named, such as most elements' outer s, or in no orbital, as between the atoms. At the Fermi level it is so large that the named shells are a poor description. Most metals' empty p shells aren't projected on, so their neighbours' counts and shares take in part of that weight."]}, "run_times": {"this_property": ["Our DFT code, r²SCAN single point with density of states (6 atoms, 576 k-points, 3,872-point k-mesh for the density of states): 35 s on 4 vCPUs (AMD EPYC)."]}}